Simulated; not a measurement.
{"formula": "Ag2CdSiTe3S", "space_group": "Cm", "property": "Seebeck coefficient against doping and temperature", "of": {"carriers": "electrons"}, "method": {"name": "Boltzmann equation at a constant relaxation time, on HSE06's bands with spin–orbit coupling, as our own script fitted them to its levels and r²SCAN's", "program": "The DFT code and BoltzTraP2 26.3.1", "known_error": "In our tests on 16 doped crystals with gaps under 1 eV in r²SCAN, it missed 66 measured coefficients by 20 μV/K in the median, and nine in ten by under 70."}, "notes": ["BoltzTraP2 interpolated the bands from 328 k-points that symmetry leaves distinct, and misses further points near the edges by about 1 meV.", "Each mass is that of one parabolic band with as many electrons and the same conductivity or Seebeck coefficient.", "The values without an axis are for grains of all orientations side by side. In so low a symmetry the axes are the conductivity's principal ones, which are found anew at each doping and temperature.", "While one sign of carrier conducts, the coefficient depends on how the relaxation time changes with energy, and not on its length. The second set of values has scattering in proportion to the density of states, which in doped crystals missed measurements by more, nearly always falling short, and sometimes had the wrong sign.", "Doping only moves the Fermi level in the static crystal's bands, which is crude at 10²¹ per cm³. Phonon drag and polarons are left out, and whether the crystal can be so doped or so heated isn't calculated.", "The remaining notes are on the crystal's structure and ground state.", "r²SCAN+rVV10 puts Cu's and Ag's filled d levels too high, so such a compound's gap is typically 0.6 to 1.1 eV too narrow, and can close."], "caution": "Some of these results are doubtful; see the notes after them.", "structure": {"cell": {"a": 8.512, "b": 8.705, "c": 7.389, "beta": 124}, "sites": [["Ag", "4b", 0, 0.221, 0], ["Cd", "2a", 0.5042, 0, 0.465], ["Si", "2a", 0.0198, 0, 0.4628], ["Te", "2a", 0.6597, 0, 0.2077], ["Te", "4b", 0.1175, 0.2275, 0.7153], ["S", "2a", 0.1288, 0, 0.2621]], "relaxed_in": "r²SCAN+rVV10", "starting_structure": "a calculated one from the Open Quantum Materials Database"}, "values": {"net_doping_per_cm3": [1e+18, 1e+19, 1e+20, 1e+21], "seebeck_coefficient_microvolt_per_K": {"300 K": [-256, -96, -47, null], "600 K": [-356, -180, -91, null], "900 K": [-439, -255, -135, null]}, "seebeck_coefficient_with_scattering_by_density_of_states_microvolt_per_K": {"300 K": [-205, -56, -3, null], "600 K": [-286, -105, -2, null], "900 K": [-342, -153, -17, null]}, "seebeck_coefficient_by_axis_microvolt_per_K": {"best conducting": {"300 K": [-255, -96, -54, null], "600 K": [-357, -181, -103, null], "900 K": [-445, -265, -149, null]}, "second": {"300 K": [-257, -95, -40, null], "600 K": [-354, -175, -83, null], "900 K": [-432, -247, -130, null]}, "third": {"300 K": [-255, -98, -43, null], "600 K": [-360, -183, -83, null], "900 K": [-438, -252, -122, null]}}, "conductivity_over_relaxation_time_1e18_per_ohm_m_s": {"300 K": [0.17, 1.6, 11, null], "600 K": [0.15, 1.5, 10, null], "900 K": [0.13, 1.3, 9.6, null]}, "conductivity_over_relaxation_time_by_axis_1e18_per_ohm_m_s": {"best conducting": {"300 K": [0.18, 1.7, 12, null], "600 K": [0.16, 1.5, 12, null], "900 K": [0.14, 1.4, 11, null]}, "second": {"300 K": [0.18, 1.7, 10, null], "600 K": [0.16, 1.5, 9.8, null], "900 K": [0.14, 1.3, 9.1, null]}, "third": {"300 K": [0.15, 1.4, 9.4, null], "600 K": [0.14, 1.3, 8.9, null], "900 K": [0.12, 1.1, 8.1, null]}}, "undoped_seebeck_coefficient_microvolt_per_K": {"600 K": -517, "900 K": -352}, "undoped_seebeck_coefficient_with_scattering_by_density_of_states_microvolt_per_K": {"600 K": -937, "900 K": -623}, "undoped_seebeck_coefficient_by_axis_microvolt_per_K": {"best conducting": {"600 K": -195, "900 K": -114}, "second": {"600 K": -762, "900 K": -545}, "third": {"600 K": -744, "900 K": -526}}, "undoped_conductivity_over_relaxation_time_1e18_per_ohm_m_s": {"600 K": 6e-05, "900 K": 0.0047}, "undoped_conductivity_over_relaxation_time_by_axis_1e18_per_ohm_m_s": {"best conducting": {"600 K": 7.6e-05, "900 K": 0.0061}, "second": {"600 K": 5.6e-05, "900 K": 0.0042}, "third": {"600 K": 4.8e-05, "900 K": 0.0037}}, "undoped_carriers_of_each_sign_per_cm3": {"600 K": 300000000000000.0, "900 K": 2.7e+16}, "fermi_level_above_the_conduction_band_bottom_eV": {"300 K": [-0.01, 0.1, 0.33, null], "600 K": [-0.08, 0.07, 0.31, null], "900 K": [-0.18, 0.01, 0.27, null]}, "conductivity_mass_in_electron_masses": {"300 K": [0.17, 0.18, 0.26, null], "600 K": [0.18, 0.19, 0.27, null], "900 K": [0.21, 0.22, 0.29, null]}, "seebeck_mass_in_electron_masses": {"300 K": [0.15, 0.16, 0.34, null], "600 K": [0.17, 0.19, 0.35, null], "900 K": [0.22, 0.24, 0.38, null]}, "highest_power_factor_over_relaxation_time_1e10_W_per_m_K2_s": {"300 K": 3.1, "600 K": 12, "900 K": 25}, "doping_at_that_power_factor_per_cm3": {"300 K": 3e+20, "600 K": 4e+20, "900 K": 4e+20}, "seebeck_coefficient_at_that_power_factor_microvolt_per_K": {"300 K": -35, "600 K": -67, "900 K": -92}, "with_a_coefficient_of_at_least_100_microvolt_per_K": {"highest_power_factor_over_relaxation_time_1e10_W_per_m_K2_s": {"300 K": 1.5, "600 K": 7.6, "900 K": 24}, "doping_at_that_power_factor_per_cm3": {"300 K": 6e+18, "600 K": 7e+19, "900 K": 3e+20}, "seebeck_coefficient_at_that_power_factor_microvolt_per_K": {"300 K": -129, "600 K": -100, "900 K": -100}}, "gap_of_these_bands_eV": 1.13}, "ground_state": {"method": "r²SCAN+rVV10", "program": "dft", "energy_above_hull_meV_per_atom": 63, "magnetic_order": "none"}, "notes_on_the_results": {"notes": ["The bands are r²SCAN's, corrected by a fit to HSE06's own levels at 40 k-points. Near the edges the fit misses a point that is left out of it by about 4 meV, on average.", "The bands have a gap of 1.13 eV, against a gap of 0.69 eV in r²SCAN with spin–orbit coupling.", "Within 0.3 eV of their bottom, the conduction bands have minima at Γ (one valley) and at the zone-boundary point k = (1, 0, −0.5) (one valley, 0.23 eV higher). Here k is in the reciprocal axes of the conventional cell. Valleys with a barrier of under 15 meV between them count as one.", "The undoped values hang on the gap, and the coefficient above all on the assumption that electrons and holes have the same relaxation time. At 600 and 900 K they hold only for a perfect crystal, since a real one's defects can outnumber so few carriers. At 600 K the coefficient can be tens of μV/K off, since the sums count no state over 18 kT from the Fermi level. At 300 K the gap is too wide for the sums to give them.", "A null Seebeck coefficient at one doping is where the Fermi level would lie over 0.5 eV beyond the gap, which wasn't calculated.", "The highest power factor is sought among the dopings of 10¹⁷ to 10²¹ per cm³ that give the coefficient the carriers' own sign, and leave the Fermi level within 0.5 eV of the gap. At 300, 600 and 900 K it is still rising at one of those limits. At 300, 600 and 900 K its coefficient is under 100 μV/K in size, so the carriers' own conduction of heat would leave a poor thermoelectric."]}, "run_times": {"this_property": ["r²SCAN single point, 2 runs (8 atoms): 10 s (45 k-points) and 25 s (180 k-points) on 4 vCPUs (AMD EPYC).", "r²SCAN single point with band energies (8 atoms, 100 k-points, bands at 178 k-points): 18 s on 16 vCPUs (AMD EPYC).", "r²SCAN single point with band energies (8 atoms, 100 k-points, bands at 22 k-points): 17 s on 4 vCPUs (AMD EPYC).", "r²SCAN+SOC single point with band energies, 7 runs (8 atoms, 80 k-points): from 16 s (bands at 8 k-points) to 51 s (bands at 127 k-points) on 16 vCPUs (AMD EPYC), summing to 3.5 min.", "Gaussian-process model of a hybrid's correction to the bands, 3 runs: 2 s each on 4 vCPUs (AMD EPYC), summing to 6 s.", "HSE06+SOC single point with band energies, 2 runs (8 atoms, 16 k-points, light settings): 1.9 min (bands at 14 k-points) and 2.9 min (bands at 18 k-points) on 16 vCPUs (AMD EPYC).", "BoltzTraP2, band interpolation and Boltzmann transport (8 atoms, 10 bands, 328 irreducible k-points): 21 s on 4 vCPUs (AMD EPYC).", "BoltzTraP2, band interpolation and search for valleys (8 atoms, 10 bands, 328 irreducible k-points): 14 s on 4 vCPUs (AMD EPYC).", "Together these used 2.4 vCPU-hours."]}}